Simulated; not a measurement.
{"formula": "TaVFe2Sb2", "space_group": "Pm", "property": "refractive index and optical absorption", "method": {"name": "r²SCAN by independent particles, moved to HSE06's gap, without excitons, local fields, phonons or spin–orbit coupling", "program": "dft", "known_error": "We have no test on magnets, and in our tests on 54 other crystals with direct gaps over 1.2 eV, it missed the refractive index measured below the gap by 3% on average."}, "notes": ["In a magnet one shift for all transitions is crude, and those within an ion's own shell, which colour many such crystals, are missing. If p, d or f levels of Sb form a band edge, spin–orbit coupling mixes them, which can brighten a weak or forbidden transition, though not one that parity forbids, and can shrink the spread between polarisations.", "Spin–orbit coupling, which is left out, may change the gap and this spectrum.", "HSE06 can open a false gap in a magnetic chalcogenide, pnictide or intermetallic compound of V, Cr, Fe, Co or Ni that is really a metal, or make a real gap far too wide: in one of our tests three times the measured one.", "The onsets share the error of HSE06's gap. In our tests on 44 magnetic insulators of 3d metals, HSE06 missed the measured gap, mostly an edge of absorption, by 0.7 eV on average, and was usually too wide.", "Coordinates of k are in the reciprocal axes of the conventional cell.", "The remaining notes are on the crystal's structure and ground state.", "r²SCAN puts the magnetic metals Cr, Fe and Co too low in energy beside many of their compounds, so one that has been made can seem unstable, most of all where that element is among its competing phases.", "r²SCAN's large moments can open a gap in a chalcogenide or pnictide of Fe, Co or Ni that is really a metal, as FeSe is, though a real gap may also be over twice as wide.", "r²SCAN can choose the wrong magnetic order, or give one to a crystal that really has none."], "caution": "The crystal's structure or ground state is in some doubt; see the notes after the results.", "values": {"refractive_index_at_long_wavelengths": 5.11, "electronic_permittivity": 26.1, "refractive_index_at_589_nm": 5.79, "refractive_index_at_589_nm_by_polarisation": {"at 32° from a": 5.7, "along b": 5.79, "at 52° from c": 5.9}, "birefringence_at_long_wavelengths": 0.139, "birefringence_at_589_nm": 0.197, "abbe_number": null, "onset_of_direct_absorption_at_1_per_μm_eV": 0.67, "onset_above_band_gap_eV": 0.35, "onset_of_direct_absorption_at_10_per_μm_eV": 0.96, "direct_absorption_at_589_nm_per_μm": 38, "efficiency_of_an_ideal_solar_cell_0.5_μm_thick_by_direct_absorption_percent": 5.3}, "structure": {"cell": {"a": 8.281, "b": 4.146, "c": 12.423, "beta": 109.47}, "sites": [["Ta", "1a", 0, 0, 0], ["Ta", "1a", 0.2502, 0, 0.4991], ["Ta", "1a", 0.5015, 0, 0.0007], ["Ta", "1b", 0.1247, 0.5, 0.7488], ["V", "1a", 0.7513, 0, 0.5008], ["V", "1b", 0.3756, 0.5, 0.2511], ["V", "1b", 0.6272, 0.5, 0.7511], ["V", "1b", 0.876, 0.5, 0.25], ["Fe", "1a", 0.0594, 0, 0.6228], ["Fe", "1a", 0.3145, 0, 0.1272], ["Fe", "1a", 0.5661, 0, 0.6255], ["Fe", "1a", 0.814, 0, 0.1279], ["Fe", "1b", 0.188, 0.5, 0.3728], ["Fe", "1b", 0.4405, 0.5, 0.8739], ["Fe", "1b", 0.687, 0.5, 0.3751], ["Fe", "1b", 0.9344, 0.5, 0.8739], ["Sb", "1a", 0.1259, 0, 0.2499], ["Sb", "1a", 0.3788, 0, 0.7491], ["Sb", "1a", 0.6264, 0, 0.2525], ["Sb", "1a", 0.872, 0, 0.7485], ["Sb", "1b", 0.2516, 0.5, 0.0018], ["Sb", "1b", 0.5037, 0.5, 0.5007], ["Sb", "1b", 0.7511, 0.5, 0.0015], ["Sb", "1b", 0.9964, 0.5, 0.497]], "relaxed_in": "r²SCAN", "starting_structure": "a calculated one from the Open Quantum Materials Database"}, "ground_state": {"method": "r²SCAN", "program": "dft", "energy_above_hull_meV_per_atom": 48, "magnetic_order": "ferrimagnetic"}, "notes_on_the_results": {"notes": ["Every transition is moved up by 0.08 eV, which makes the least direct gap 0.39 eV, as in HSE06. The band gap in HSE06 is 0.32 eV, and without phonons nothing is absorbed between the two.", "The transition across r²SCAN's least direct gap, at a point near k = (0.01, 0.5, 0.39), is weak: its Kane energy 2|p|²/m is 0.02 eV, as a mean over polarisations. The first transition at that point whose mean Kane energy is 1 eV or more lies 1.66 eV higher.", "Some polarisation reaches 1 per μm at 0.62 eV, and at 0.81 eV all of them do, a spread of 0.19 eV. The first polarisation lies along b and the last nearly perpendicular to the ab plane, 90° apart.", "Up to 7 eV, the mean ε₂, smoothed by 0.1 eV, has peaks of 20 at 1.2 eV and 30 at 2.4 eV.", "Light of 589 nm lies above the direct gap, so the index there is the real part of a complex one, which we haven't tested and which can change fast with the wavelength. The mean index doesn't rise from 656 nm to 486, where it is 5.02 and 4.59, so it has no Abbe number.", "Sunlight (AM1.5G) offers 68.6 mA/cm² above the band gap of 0.32 eV, of which a film 500 nm thick on a mirror, with no reflection at its front, absorbs 61.6 by direct transitions. With only the radiative loss of a perfect absorber with that gap, a film's efficiency would be 5.3%.", "The remaining notes are on the crystal's structure and ground state.", "The ground state's band edges weren't searched for again with spin–orbit coupling, so its gap with that may be too wide."]}, "run_times": {"this_property": ["HSE06 single point with band energies, 3 runs (24 atoms, 18 k-points, spin-polarised): from 4.4 min (bands at 8 k-points) to 5.6 min (bands at 14 k-points) on 16 vCPUs (AMD EPYC), summing to 14 min.", "HSE06 single point (24 atoms, 18 k-points, spin-polarised): 3.1 min on 16 vCPUs (AMD EPYC).", "r²SCAN single point with independent-particle optics (24 atoms, 120 k-points, 338 bands, k·p interpolation between the k-points, spin-polarised): 5.0 min on 16 vCPUs (AMD EPYC).", "r²SCAN single point with independent-particle optics (24 atoms, 120 k-points, 1 k-point for the optics, 109 empty bands, spin-polarised): 9.3 min on 16 vCPUs (AMD EPYC).", "Together these used 8.5 vCPU-hours."]}}